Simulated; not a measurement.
{"formula": "Na2USnTe4", "space_group": "P2/m", "property": "refractive index and optical absorption", "method": {"name": "r²SCAN+rVV10 by independent particles, moved to HSE06's gap, without excitons, local fields, phonons or spin–orbit coupling", "program": "dft", "known_error": "We have no test on magnets, and in our tests on 54 other crystals with direct gaps over 1.2 eV, it missed the refractive index measured below the gap by 3% on average."}, "notes": ["Spin–orbit coupling, which is left out, splits a partly filled f shell, and may change the gap and this spectrum markedly.", "The onsets share the error of HSE06's gap. We have no test on such magnets, and in our tests on four magnetic dioxides of actinides HSE06 missed the measured gap by 0.3 eV on average.", "Coordinates of k are in the reciprocal axes of the conventional cell.", "The remaining notes are on the crystal's structure and ground state.", "A partly filled 5f shell has several states in r²SCAN, and a calculation can end in one that is up to 0.1 eV per atom above the lowest, with another gap and another ranking of the magnetic orders.", "The ground state's moments on uranium are the spins alone, without the orbital moments that spin–orbit coupling brings. The real moments on uranium, and their order, may be quite different, or they may vanish.", "Spin–orbit coupling, which is left out, splits the 5f bands of uranium, and may change the band gap markedly.", "r²SCAN+rVV10 can choose the wrong magnetic order, or give one to a crystal that really has none."], "caution": "Some of these results are doubtful; see the notes after them.", "values": {"refractive_index_at_long_wavelengths": 3.0, "electronic_permittivity": 8.98, "refractive_index_at_589_nm": 3.39, "refractive_index_at_589_nm_by_polarisation": {"perpendicular to the bc plane": 2.98, "along b": 3.65, "along c": 3.56}, "birefringence_at_long_wavelengths": 0.467, "birefringence_at_589_nm": 0.665, "abbe_number": null, "onset_of_direct_absorption_at_1_per_μm_eV": 1.39, "onset_above_band_gap_eV": 0.52, "onset_of_direct_absorption_at_10_per_μm_eV": 2.13, "direct_absorption_at_589_nm_per_μm": 9.3, "efficiency_of_an_ideal_solar_cell_0.5_μm_thick_by_direct_absorption_percent": 18.4}, "structure": {"cell": {"a": 7.696, "b": 4.487, "c": 7.865, "beta": 109.11}, "sites": [["Na", "1a", 0, 0, 0], ["Na", "1f", 0, 0.5, 0.5], ["U", "1e", 0.5, 0.5, 0], ["Sn", "1g", 0.5, 0, 0.5], ["Te", "2m", 0.2641, 0, 0.7595], ["Te", "2n", 0.2654, 0.5, 0.2428]], "relaxed_in": "r²SCAN+rVV10", "starting_structure": "a calculated one from the Alexandria database"}, "ground_state": {"method": "r²SCAN+rVV10", "program": "dft", "energy_above_hull_meV_per_atom": 12, "magnetic_order": "ferromagnetic", "kind_of_order_is_decided_in_this_method": false}, "notes_on_the_results": {"notes": ["Every transition is moved up by 0.63 eV, which makes the least direct gap 0.87 eV, as in HSE06. That is also its band gap.", "The transition across r²SCAN+rVV10's least direct gap, at the zone-boundary point k = (0, 0.5, 0), is forbidden or nearly so: its Kane energy 2|p|²/m is under 0.01 eV. The first transition at that point whose mean Kane energy is 1 eV or more lies 1.72 eV higher.", "Direct absorption that is under 1 per μm, but can still matter in a thick piece, begins at the least direct gap of 0.87 eV.", "Some polarisation reaches 1 per μm at 1.36 eV, and at 1.47 eV all of them do, a spread of 0.11 eV. The first polarisation lies at 22° from c and the last nearly perpendicular to the bc plane, 72° apart.", "Up to 8 eV, the mean ε₂, smoothed by 0.1 eV, has peaks of 13 at 3.4 eV and 13 at 4.3 eV.", "Light of 589 nm lies above the direct gap, so the index there is the real part of a complex one, which we haven't tested and which can change fast with the wavelength. The mean index rises by 0.0780 from 656 to 486 nm, for an Abbe number of 30.7, which doesn't count, since the crystal absorbs at or near those wavelengths.", "Sunlight (AM1.5G) offers 52.1 mA/cm² above the band gap of 0.87 eV, of which a film 500 nm thick on a mirror, with no reflection at its front, absorbs 34.9. With only the radiative loss of a perfect absorber with that gap, a film's efficiency would be 18.4%. That is as uncertain as the absorption near the edge.", "The shift exceeds the gap that it corrects, so the strength of the absorption near the edge is uncertain. Where that absorption is strong, the index is uncertain too, even at long wavelengths. In a magnet one shift for all transitions is crude, and those within an ion's own shell, which colour many such crystals, are missing. With uranium, spin–orbit coupling could lower the edge by anything from almost nothing to about 1.2 eV, and no value from this spectrum is corrected for that. If p, d or f levels of uranium and Te form a band edge, spin–orbit coupling mixes them, which can brighten a weak or forbidden transition, though not one that parity forbids, and can shrink the spread between polarisations. r²SCAN+rVV10 misplaces the f levels of uranium, so the transitions from or to them are unreliable.", "The remaining notes are on the crystal's structure and ground state.", "The magnetic order is undecided, since the states that were compared may fill their orbitals differently.", "In r²SCAN+rVV10, a gap as narrow as this crystal's is often half the real one, or less."]}, "run_times": {"this_property": ["HSE06 single point with band energies, 3 runs (8 atoms, 45 k-points, spin-polarised): from 3.6 min (bands at 7 k-points) to 18 min (bands at 9 k-points) on 16 vCPUs, summing to 29 min.", "PBEsol+U single point, 2 runs (8 atoms, 12 k-points, spin-polarised): 11 to 28 s each on 4 vCPUs (Intel Xeon).", "PBEsol+U search for the lowest filling of the orbitals (8 atoms, 12 k-points, spin-polarised, light settings): 2.3 min on 4 vCPUs (Intel Xeon).", "r²SCAN+rVV10 single point with independent-particle optics, 2 runs (8 atoms, 168 k-points, spin-polarised): 3.2 min (1 k-point for the optics, 24 empty bands) and 7.8 min (57 empty bands, k·p interpolation between the k-points) on 16 vCPUs (Intel Xeon).", "Together these used 11 vCPU-hours."]}}